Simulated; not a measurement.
{"formula": "CuIn2PS2", "space_group": "I-4m2", "property": "point defect", "of": {"defect": "Cu on In's site"}, "method": {"name": "r²SCAN supercell at one k-point, searched from several starting structures in PBEsol, corrected for its size, and set against HSE06's band edges", "program": "VASP 6.6.1, with our DFT code for the band edges and the permittivity, and pydefect 0.10.1 for the correction", "known_error": "This sort of defect wasn't checked systematically, but donors' levels deeper than 0.1 eV were 0.4 eV from measured ones on average, and anion vacancies' 0.6 eV; formation energies were 0.5 eV off for Schottky and Frenkel pairs, nearly all in halides, and a like calculation of neutral oxygen vacancies was 0.8 eV off."}, "notes": ["Charges from 0 to −4 were calculated, in a supercell of 54 atoms whose images lie 12.0 Å apart. There, at one mean-value k-point, away from Γ, VASP relaxed 15 defect structures with PBEsol, and then, with r²SCAN, the best at each charge that the defect held. A relaxation stops, often at its first step in the second functional, once it is predicted to gain under 4 meV more in the first or 8 meV in the second, and that gain is counted. One that runs out of steps may have up to 50 meV left. The size correction (after Kumagai and Oba) uses a static permittivity of 11.1 to 11.8 by axis, from our DFT code's perturbation theory with r²SCAN. That functional gives this crystal a direct gap of only 0.22 eV, so the permittivity is a rough one, from a coarse k-mesh that avoids the points of high symmetry.", "Where Cu has a partly filled d or f shell, its levels are less sure, since r²SCAN misplaces such a shell.", "Only the nearest neighbours are listed, so longer bonds may be left out.", "The remaining notes are on the crystal's structure and ground state.", "r²SCAN puts Cu's and Ag's filled d levels too high, so such a compound's gap is typically 0.6 to 1.1 eV too narrow, and can close."], "caution": "Some of these results are doubtful; see the notes after them.", "structure": {"cell": {"a": 4.039, "c": 16.707}, "sites": [["Cu", "2a", 0, 0, 0], ["In", "4e", 0, 0, 0.3409], ["P", "2c", 0, 0.5, 0.25], ["S", "4f", 0, 0.5, 0.5699]], "relaxed_in": "r²SCAN", "starting_structure": "a calculated one, made by putting other elements into a structure from the Materials Project or the Crystallography Open Database and relaxing it with the learned potential PET-OMat"}, "values": {"host_band_gap_eV": 0.98, "stable_charges": [0, -1, -2], "further_charges_may_be_stable": true, "transition_levels": [{"charges": "0/-1", "above_valence_band_eV": null, "below_conduction_band_eV": null}, {"charges": "-1/-2", "above_valence_band_eV": 0.34, "below_conduction_band_eV": 0.63}], "formation_energy_with_fermi_level_at_valence_band_top_eV": {"0": null, "-1": 2.19, "-2": 2.53}, "formation_energy_with_fermi_level_in_mid_gap_eV": 1.56, "growth_for_these_energies": {"favours_the_defect": "most", "chemical_potentials_from_elements_at_0_K_eV": {"Cu": -0.08, "In": -0.54}, "in_equilibrium_with": ["the phases into which the crystal would decompose, in its place", "solid InP from the Materials Project", "solid Cu₂P from Alexandria", "solid CuP₂ from the Materials Project"]}, "opposite_growth": {"chemical_potentials_from_elements_at_0_K_eV": {"Cu": 0.0, "In": -0.25}, "in_equilibrium_with": ["the phases into which the crystal would decompose, in its place", "solid CuInS₂ from the Materials Project", "solid InS from the Materials Project"], "adds_to_formation_energy_eV": 0.22}, "unpaired_electrons": {"-1": 1, "-2": 0}}, "ground_state": {"method": "r²SCAN", "program": "our DFT code", "energy_above_hull_meV_per_atom": 16, "magnetic_order": "none"}, "notes_on_the_results": {"notes": ["Aligned by the mean electrostatic potential, HSE06's valence-band top lies 0.64 eV below r²SCAN's, and its conduction-band bottom 0.10 eV above r²SCAN's, whose gap is 0.24 eV with the supercell's settings. Unless it is said below, a deep level stays put while those edges move, so its depth changes by that edge's shift.", "The level (0/−1) isn't given: a further hole may well be held like the one before it, but this method can't show how deeply. It isn't known whether the defect can turn positive. At a charge of −1 the hole has a wide orbital made of the band's own states, so that hole's energy is counted from the valence-band top, and moves with it from r²SCAN to HSE06.", "At a charge of −2, it has 2 P at 2.27 Å and 2 S at 2.34 Å, where In had 2 S at 2.51 Å and 2 P at 2.53 Å. At a charge of −1, with one unpaired electron and 55% of the atoms' spin on seven Cu and one S, it has 2 P at 2.27 Å and 2 S at 2.35 Å, where In had 2 S at 2.51 Å and 2 P at 2.53 Å.", "These energies put the crystal 16 meV per atom above its competing phases of other formulas, which is within the functional's error, so it is taken as level with them, which narrows the chemical potentials' range or fixes them.", "The following capture's numbers are only for information, and aren't settled, since a carrier has a wide orbital, which so small a cell confines. At a charge of −1 the defect can capture an electron from the conduction-band bottom, which frees 0.63 eV. The atoms then move, by 0.7 amu^½ Å in mass-weighted distance, and give 0.08 eV to phonons, so the emission peaks at 0.55 eV. Of that relaxation, 0.06 eV is the correction for the cell's size, mostly for the ions' polarisation beyond it. The motion and its forces are only those within the cell. They relax too little within the cell for the phonons' energy to be told from noise, but by a classical estimate the band is 0.15 eV wide at half its height at 300 K. As it came, that energy is 26 meV, for a Huang–Rhys factor of 3.1, which is only for information. The two states' parabolas cross 0.97 eV up, which is the classical barrier to capture without light. Any error in HSE06's gap passes into these energies.", "These numbers aren't settled, and are only for information. With the Fermi level at the valence-band top, the formation energy came out at 2.14 eV or less at a charge of 0. A bound isn't a run's energy, but that of the next charge with a weakly bound carrier added."]}, "run_times": {"this_property": ["Our DFT code, r²SCAN single point (6 atoms, 64 k-points): 7 s on 4 vCPUs (AMD EPYC).", "Our DFT code, HSE06 single point with band energies, 2 runs (6 atoms, 147 k-points): 39 s (bands at 1 k-point) and 53 s (bands at 3 k-points) on 16 vCPUs (AMD EPYC).", "Our DFT code, HSE06 single point (6 atoms, 147 k-points): 48 s on 16 vCPUs (Intel Xeon).", "Our DFT code, r²SCAN single point with band energies (6 atoms, 147 k-points, bands at 4 k-points): 7 s on 4 vCPUs (AMD EPYC).", "Our DFT code, r²SCAN DFPT permittivity and Born charges with their ground state (6 atoms, 64 k-points): 2.6 min on 4 vCPUs (AMD EPYC).", "Our DFT code, r²SCAN DFPT Γ-point phonons with their ground state (6 atoms, 64 k-points): 11 min on 4 vCPUs (AMD EPYC).", "pydefect, finite-size charge corrections, 16 runs: 2 to 4 s each on 4 vCPUs, summing to 35 s.", "Its runs, timed or not, include those on the perfect crystal, and any on an element, but not those behind its hull of competing phases."]}}